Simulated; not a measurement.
{"property": "capture of carriers at a defect's level", "host": "monoclinic ZrO₂", "formula": "ZrO2", "space_group": "P2_1/c", "defect": "Rh on a site of Zr", "symbol": "Rh_Zr", "level": "(-4/-5)", "method": "Every value is calculated by DFT, and not measured, in our plane-wave PAW DFT code. Each is under its method's name: the screened hybrid HSE06; DD-r²SCAN, which is r²SCAN with a share of 1/ε∞ = 0.206 of unscreened exact exchange; the middle-range hybrid HISS; or plain r²SCAN, whose gap is too narrow. The cell has 144 sites, on r²SCAN's lattice, with one mean-value k-point and smooth cutoffs centred on 510 eV (HSE06 and HISS) and 540 eV (DD-r²SCAN and r²SCAN). Each charge's start came from a search of many sites, shapes and spins in r²SCAN and HSE06. HSE06 relaxed those starts. To find two states that a downhill path joins, one charge's structure is then given the other charge and relaxed. Each method relaxed both states at those spins, and followed each along the line through the minima, with closed shells kept unpolarised. Lower electronic states were searched for at both minima's structures, and not at the other points. The points take a looser SCF tolerance than the default, which moved a test's energy by under 0.2 meV. Where the carrier leaves its orbital on the defect, the difference of the two curves is extended as a straight line. Levels have Kumagai and Oba's correction (Phys. Rev. B 89, 195205), and count from that method's own band edges. The ions beyond the cell are added, as a second vibration that a point charge displaces, to the relaxation energies, Huang–Rhys factors, light, barriers and cross-sections. Cross-sections follow Alkauskas, Yan and Van de Walle (Phys. Rev. B 90, 075202), on each method's anharmonic curves. All take HSE06's electron–phonon coupling with the bands within 26 meV of the edge, uncorrected for the cell's charge, and a point charge's Sommerfeld factor at HSE06's harmonic mean mass. That analysis is by our own code. There is no spin–orbit coupling, dispersion term, vibrational entropy or narrowing of the gap by vibrations.", "lab_check": {"result": "This kind missed most of the marks that were set before it was compared with measurements. Only its levels passed. The figures are HSE06's, mostly for Si, Ge and GaN, and no gate oxide or silicon nitride was checked.", "levels": "Passed in HSE06 and DD-r²SCAN, and missed in the other two. 55 of 57 were found, and missed by 0.13 eV on average (10% of the gap), and by up to 0.67. DD-r²SCAN's missed by 0.13, HISS's by 0.18 and r²SCAN's by 0.28. Differences within a host missed by 0.14 eV, which is 90% of their mean size, though those over 0.2 eV had the right sign in 93% of pairs. The only three in oxides (Ga₂O₃ and ZnO) were all about 0.4 eV too shallow (34 to 71% of their depth). HSE06's gaps of GaN and AlN are 8% too narrow, and the other hybrids' 5 to 16% too wide. Oxides' gaps may be further off.", "relaxation_energies": "Missed. 20 were too large by 0.17 eV on average (53% of the measured mean), as an offset and not a factor, and the other hybrids' were larger still. In GaN about 0.07 eV of that comes from how the measured ones are defined. Changes within a host were good to 28%, and those over 0.1 eV had the right sign in 96% of pairs. Ten phonon energies were 37% too low, largely as they leave out the ions beyond the cell.", "light": "Missed. All 16 energies were too low, by 0.45 eV on average (17%; DD-r²SCAN's missed by 12% and HISS's by 11%) and by up to 1.3 in ZnO, though changes over 0.2 eV within a host all had the right sign. Ten widths in GaN were within 11% on average, but their order was unreliable.", "cross_sections": "Missed badly. 30 of 44 got a value. The 16 that release under three times their relaxation energy were off by a median factor of 10, and by up to 10⁵. The other 14 were off by a median factor of about 6,000, and by up to 10¹⁰ or more, nearly all too low, as were all 7 at attractive centres.", "barriers": "Missed. The cross-sections' own had a value for only 11, which missed by 0.02 eV on average, or as much as their size. Of the 16 classical barriers on the curves, 8 were under 0.1 eV, and the rest were 0.12 to 2.3 eV. So a high barrier or a small cross-section here doesn't show that the real capture is slow."}, "known_error": "A random sample, of 69 levels of 25 defects, was repeated in HSE06 in a cell about twice as large, at one k-point. In gaps over 2 eV the levels moved by 0.3% of the gap on average, the relaxation energies by 1.5% of their mean and the barriers by 5% of theirs. In narrower gaps those were 1.3%, 7% and 27%, the last mostly in a few cases. Cross-sections typically moved under twofold, but at worst by over 10⁵ (in Ge). By the later, fuller set of those repeats, about one in nine distances between the minima, and one in seven Huang–Rhys factors, moved by 10% or more. Searching 26 crossings in all coordinates changed their barriers by about 20% of their mean, and lowered 5 by over 0.1 eV. In a small cell, VASP's HSE06 repeated 172 sums of the two relaxation energies to 0.3% of their mean in the wider gaps, and to 0.5% in the narrower. In one more it ended in another electronic state, and was 55% higher. A barrier that rests on an extended curve is rough. Searching 47 defects again, with three times the random moves, found a state that was over 0.1 eV lower at 5 of their 154 stable charges (3%), all in oxides.", "definitions": "Q is the mass-weighted distance along the straight line from the higher charge's minimum (x = 0) to the lower's (x = 1). A charge's relaxation energy is its energy at the other's structure above its own minimum. Its phonon energy is from the cell's curvature along Q about that minimum, and its Huang–Rhys factor counts the phonons in its relaxation. A barrier on the curves is the least classical energy at which the two states meet, with the carrier at its band's edge. Tunnelling or a crossing off the line can make a real activation energy far lower, and a repulsive centre's field adds to it. Marcus's is (released − λ)²/4λ, for the mean relaxation energy λ, where the two are within twofold. A capture is inverted if it releases more than the final charge's relaxation energy. Light's energies are vertical ones, between the level and that band's edge. They're given where they lie in the gap and both charges keep the carrier on the defect, and don't show that it glows. A width is at half height, for a Gaussian. It takes one vibration along the line for all those in the cell, and so is narrower than they would give wherever soft and stiff ones both take part. A cross-section is for direct capture by many phonons alone, into one final structure, and is the coefficient over √(3kT/m), with the density-of-states mass. It leaves out capture through excited or hydrogen-like states, other vibrations, Auger capture and light, so a real one can be far larger. The carrier is taken to be in its band, though many oxides trap holes by themselves. A host's atom between the sites, with an empty site beside it, has sometimes just swung aside by about 1 Å, with its bonds whole. A small v is a vacancy.", "notes_with_values_in_HSE06_unless_they_name_another_method": ["In this host HSE06 traps a hole with no defect, about 0.18 eV from its band's edge. So a defect binds one only by as much as its level is deeper than that.", "Some of these results are doubtful; see the notes after them."], "band_gap_eV": {"HSE06": 5.29, "DD-r²SCAN": 6.01, "HISS": 6.14, "r²SCAN": 4.15}, "level_above_valence_band_eV": {"HSE06": 5.02, "DD-r²SCAN": 5.59, "HISS": 5.93, "r²SCAN": 4.28}, "distance_between_the_minima_u½Å": {"HSE06": 8.72, "DD-r²SCAN": 8.5, "HISS": 8.61, "r²SCAN": 8.74}, "longest_move_of_an_atom_Å": {"HSE06": 0.76, "DD-r²SCAN": 0.74, "HISS": 0.75, "r²SCAN": 0.76}, "part_of_each_relaxation_energy_from_ions_beyond_the_cell_eV": 0.27, "states": [{"charge": -4, "net_spin_μB": 1, "structure_in_HSE06": "One O lies between the sites, with 3 Zr at 2.06 to 2.29 Å and 3 O at 2.39 to 2.64 Å. One Rh lies 0.63 Å from a 7-fold site of Zr, with 5 O at 2.10 to 2.70 Å and 1 Zr at 2.60 Å. A 3-fold site of O is empty, 1.36 Å from the O and 1.57 Å from the Rh. Those two atoms are 2.70 Å apart.", "relaxation_energy_eV": {"HSE06": 1.36, "DD-r²SCAN": 1.43, "HISS": 1.43, "r²SCAN": 1.44}, "phonon_energy_meV": {"HSE06": 16, "DD-r²SCAN": 16, "HISS": 16, "r²SCAN": 17}, "Huang_Rhys_factor": {"HSE06": 71.0, "DD-r²SCAN": 74.0, "HISS": 74.0, "r²SCAN": 73.0}}, {"charge": -5, "net_spin_μB": 0, "structure_in_HSE06": "One O lies between the sites, with 3 Zr at 2.00 to 2.31 Å and 3 O at 2.41 to 2.59 Å. One Rh lies between the sites, with 3 O at 1.96 to 2.39 Å and 3 Zr at 2.70 to 2.85 Å. A 7-fold site of Zr is empty, 3.11 Å from the O and 1.09 Å from the Rh. A 3-fold site of O is empty, 1.32 Å from the O and 1.88 Å from the Rh. The two empty sites are 2.16 Å apart. Those two atoms are 2.98 Å apart. Of the host's other atoms, these have drawn apart: Zr–O from 2.26 to 3.01 Å.", "relaxation_energy_eV": {"HSE06": 1.74, "DD-r²SCAN": 1.8, "HISS": 1.96, "r²SCAN": 1.25}, "phonon_energy_meV": {"HSE06": 20, "DD-r²SCAN": 20, "HISS": 20, "r²SCAN": 20}, "Huang_Rhys_factor": {"HSE06": 76.0, "DD-r²SCAN": 80.0, "HISS": 87.0, "r²SCAN": 51.0}}], "electron_capture": {"reaction": "Rh_Zr(-4) + e⁻ → Rh_Zr(-5)", "centre": "repulsive", "energy_released_eV": {"HSE06": 0.27, "DD-r²SCAN": 0.42, "HISS": 0.21, "r²SCAN": -0.12}, "barrier_on_the_curves_eV": {"HSE06": 0.41, "DD-r²SCAN": 0.35, "HISS": 0.45, "r²SCAN": 0.59}, "Marcus's_barrier_eV": {"HSE06": 0.27, "DD-r²SCAN": 0.22, "HISS": 0.33, "r²SCAN": 0.4}, "absorbed_light_that_frees_the_carrier_eV": {"HSE06": 1.63, "DD-r²SCAN": 1.85, "HISS": 1.64, "r²SCAN": 1.31}, "doubts_on_the_cross_section": "A point charge overstates the repulsion of so heavy or weakly screened a carrier.", "direct_multiphonon_cross_section_at_300_K_cm²": {"HSE06": "under 1e-24", "DD-r²SCAN": "under 1e-24", "HISS": "under 1e-24", "r²SCAN": "under 1e-24"}, "in_HSE06": {"coupling_eV_per_u½Å": 0.0061, "coupling_taken_at": "Rh_Zr(-5)", "Sommerfeld_factor_at_300_K": 4.2e-07}}, "hole_capture": {"reaction": "Rh_Zr(-5) + h⁺ → Rh_Zr(-4)", "centre": "attractive", "energy_released_eV": {"HSE06": 5.02, "DD-r²SCAN": 5.59, "HISS": 5.93, "r²SCAN": 4.28}, "barrier_rests_on_an_extended_curve_in": "HSE06, DD-r²SCAN and HISS", "barrier_on_the_curves_eV": {"HSE06": "over 2.5", "DD-r²SCAN": "over 2.5", "HISS": "over 2.5", "r²SCAN": "not found, as the level stops moving"}, "Marcus's_barrier_eV": {"HSE06": 1.94, "DD-r²SCAN": 2.44, "HISS": "over 2.5", "r²SCAN": 1.6}, "emitted_light_eV": {"HSE06": 3.66, "DD-r²SCAN": 4.16, "HISS": 4.5, "r²SCAN": 2.84}, "its_width_at_0_K_eV": {"HSE06": 0.4, "DD-r²SCAN": 0.41, "HISS": 0.41, "r²SCAN": 0.4}, "doubts_on_the_cross_section": "In HSE06 the capture releases over three times its relaxation energy, where one vibration gives far too little, and other routes usually take over. An attractive centre often captures much faster through its hydrogen-like states.", "direct_multiphonon_cross_section_at_300_K_cm²": {"HSE06": "under 1e-24", "DD-r²SCAN": "under 1e-24", "HISS": "under 1e-24"}, "in_HSE06": {"coupling_eV_per_u½Å": 0.02, "coupling_taken_at": "Rh_Zr(-5)", "Sommerfeld_factor_at_300_K": 65.0}}, "agreement_between_methods": {"the_level_lies": {"in the gap's upper half": "HSE06, DD-r²SCAN and HISS", "outside the gap": "r²SCAN"}, "the_lower_barrier_on_the_curves_is": {"the electron's": "HSE06, DD-r²SCAN and HISS"}, "the_electron's_capture_is": {"not inverted": "HSE06, DD-r²SCAN, HISS and r²SCAN"}, "the_hole's_capture_is": {"inverted": "HSE06, DD-r²SCAN, HISS and r²SCAN"}, "range_of_λ_among_the_hybrids_as_percent_of_its_mean": 9}, "atoms_in_HSE06": {"orbital_that_takes_the_carrier": "By Löwdin's projections at x = 0.43 and one k-point, which can make like atoms differ, it has 76% on Rh1 (mostly d), and 1% on the half of the atoms that is furthest from the defect.", "bonds_and_near_distances_that_change_most_Å_from_-4_to_-5": ["O6–Rh1 2.594 → 3.269", "O3–Rh1 2.151 → 2.817", "Zr4–Rh1 3.351 → 2.720", "O11–Rh1 2.841 → 2.391", "Zr1–O12 2.673 → 3.014", "Zr1–Rh1 2.598 → 2.854"], "columns": "atom | place at x = 0, in Å from the defect's middle | move to x = 1, in Å | moments at x = 0 and 1, in μB | Bader charges likewise", "nearest_atoms": ["Rh1 | 0.24 0.09 1.38 | 0.14 -0.70 0.25 | 0.95 0.00 | 0.29 -0.19", "O1 | 0.06 0.14 -1.32 | 0.11 0.03 0.08 | 0.00 0.00 | -1.33 -1.33", "Zr1 | -1.63 0.73 -0.30 | 0.17 -0.11 0.14 | -0.07 0.00 | 2.53 2.52", "Zr2 | 0.90 -1.68 -0.82 | 0.00 -0.02 0.03 | -0.05 0.00 | 2.60 2.52", "O2 | -0.79 -1.21 2.68 | -0.31 0.36 0.21 | 0.04 0.00 | -1.25 -1.23", "O3 | -1.40 1.46 1.59 | 0.12 0.19 -0.10 | 0.04 0.00 | -1.25 -1.25", "O4 | 2.17 -0.77 0.72 | 0.06 0.03 -0.06 | 0.03 0.00 | -1.34 -1.32", "Zr3 | 1.19 0.38 -3.29 | 0.02 0.00 -0.01 | 0.00 0.00 | 2.71 2.70", "O5 | 0.34 -1.47 -3.07 | -0.04 0.05 0.02 | 0.00 0.00 | -1.32 -1.32", "O6 | 1.66 2.10 0.57 | 0.04 0.07 -0.03 | 0.03 0.00 | -1.34 -1.33", "O7 | -0.93 2.54 -0.99 | 0.02 -0.06 -0.05 | 0.00 0.00 | -1.34 -1.35", "O8 | 2.54 -0.63 -1.83 | 0.02 0.01 -0.04 | 0.00 0.00 | -1.39 -1.39", "O9 | 2.01 1.94 -2.01 | 0.01 0.02 -0.03 | 0.00 0.00 | -1.39 -1.38", "O10 | -0.88 -2.73 -1.04 | 0.00 -0.04 -0.04 | 0.00 0.00 | -1.37 -1.37", "O11 | 1.71 -0.75 3.67 | -0.04 0.05 -0.02 | 0.00 0.00 | -1.36 -1.34", "Zr4 | 2.61 -2.11 2.27 | -0.04 -0.01 -0.03 | 0.00 0.00 | 2.72 2.62", "O12 | -3.20 1.97 -2.08 | -0.07 0.06 -0.04 | 0.00 0.00 | -1.39 -1.37"]}, "curves_in_HSE06": {"columns": "x | Q in u½Å | the cell's energy in eV above its own minimum, of Rh_Zr(-4) | of Rh_Zr(-5). Brackets mark a point that the curve leaves out, as one charge's electrons are changing their state there or before it, and a dash one that wasn't obtained.", "points": ["-0.89 | -7.76 | 2.550 | –", "-0.66 | -5.78 | 1.401 | –", "-0.45 | -3.97 | 0.623 | (2.117)", "-0.27 | -2.32 | 0.196 | (1.804)", "0.00 | 0.00 | 0.000 | 1.474", "0.14 | 1.25 | 0.043 | 1.223", "0.29 | 2.49 | 0.151 | 0.957", "0.43 | 3.74 | 0.296 | 0.694", "0.57 | 4.98 | 0.456 | 0.446", "0.71 | 6.23 | 0.629 | 0.228", "0.86 | 7.48 | 0.833 | 0.066", "1.00 | 8.72 | 1.090 | 0.000", "1.22 | 10.61 | 1.644 | 0.207", "1.36 | 11.86 | (2.204) | 0.623", "1.52 | 13.29 | – | 1.400", "1.70 | 14.84 | – | 2.563"]}, "repeats": {"HSE06_in_72_sites_at_one_k_point": {"level_above_valence_band_eV": 4.92, "distance_u½Å": 8.93, "relaxation_energies_eV": [1.41, 1.83], "barriers_eV": {"electron": 0.41, "hole": "not found, as the level stops moving"}, "sum_of_that_cell's_own_two_relaxation_energies_at_those_structures_eV": {"HSE06 in our DFT code": 2.564, "HSE06 in VASP 6.6.1, at 600 eV": 2.555, "the RPA on HSE06's orbitals, in our DFT code, for which one k-point is rough, above all in a narrow gap": 2.44}}, "HSE06_in_288_sites_at_one_k_point": {"note": "A relaxation energy is a rough one, from an extended curve.", "level_above_valence_band_eV": 5.02, "distance_u½Å": 8.97, "relaxation_energies_eV": [1.39, 1.79], "barriers_eV": {"electron": 0.43, "hole": "over 2.5"}, "cross_sections_at_300_K_cm²": {"electron": "under 1e-24", "hole": "under 1e-24"}}}, "host_crystal": {"primitive_cell_Å": ["5.1534 0.0000 -0.0098", "0.0000 5.2249 0.0000", "-0.8617 0.0000 5.2606"], "supercell_matrix": [[-1, -2, -1], [1, -2, 1], [-2, 1, 1]], "nearest_image_Å": 12.5, "means_over_directions_in_r²SCAN": {"optical_permittivity": 4.86, "static_permittivity": 20.1, "mean_longitudinal_optical_phonon_meV": 87}, "masses_of_one_band_and_valley_in_HSE06": {"electron": {"density_of_states": 3.1, "harmonic_mean": 1.4}, "hole": {"density_of_states": 3.3, "harmonic_mean": 2.6}}}, "notes_on_the_results": {"notes_with_values_in_HSE06_unless_they_name_another_method": ["Rh_Zr(-4) is never the lowest charge (a negative U), by at least 0.51 eV: -3 and -5 are equal at 5.06 eV from the valence band's edge.", "This Rh_Zr(-5) lies 0.47 eV above the lowest that was found at that charge, and so is metastable. The level between the two charges' lowest states is at 4.55 eV from the valence band's edge.", "In Rh_Zr(-5), Rh has left its site.", "At the other charge's structure Rh_Zr(-5) has a lower electronic state than the one whose values are given: by 0.56 eV in HSE06 (net spin 2 μB), 0.69 eV in DD-r²SCAN (net spin 2 μB), 0.80 eV in HISS (net spin 2 μB) and 0.39 eV in r²SCAN (net spin 2 μB).", "In HSE06, DD-r²SCAN, HISS and r²SCAN an atom moves by over 0.6 Å, so one straight vibration describes the change only roughly.", "In r²SCAN the level lies outside the gap, so one of the two charges would give up its carrier to a band.", "In r²SCAN the level stops moving along the line before it reaches the valence band. An excited state, which an extended curve may follow, or other motions could still take it there, so this doesn't show that holes are captured slowly.", "In r²SCAN the relaxation energy of Rh_Zr(-5) is from a calculated point that the curves leave out, where the carrier has partly spread. The extended curve passes above it, at 1.52 eV, since the spreading lowers that point and the extension can overshoot."]}, "run_times": ["HSE06 relaxation and search for lower electronic states in our DFT code, 4 runs (144 atoms): 30 to 48 s each on one H200.", "HSE06 in our DFT code: both charges' relaxations, the points of both curves, and the searches for lower electronic states, 2 runs (72 to 144 atoms): 119 to 231 s each on one H200.", "HSE06 relaxation of the perfect supercell, and band edges in the primitive cell, in our DFT code, 3 runs (72 to 288 atoms): 16 to 21 s each on one H200.", "HSE06 electron–phonon couplings with the band edges in our DFT code, 2 runs (144 to 288 atoms): 54 to 195 s each on one H200.", "DD-r²SCAN in our DFT code: both charges' relaxations, the points of both curves, and the searches for lower electronic states (144 atoms): 247 s on one H200.", "DD-r²SCAN relaxation of the perfect supercell, and band edges in the primitive cell, in our DFT code (144 atoms): 24 s on one H200.", "HISS in our DFT code: both charges' relaxations, the points of both curves, and the searches for lower electronic states (144 atoms): 302 s on one H200.", "HISS relaxation of the perfect supercell, and band edges in the primitive cell, in our DFT code (144 atoms): 33 s on one H200.", "r²SCAN in our DFT code: both charges' relaxations, the points of both curves, and the searches for lower electronic states (144 atoms): 884 s on 32 vCPUs (AMD EPYC).", "r²SCAN relaxation of the perfect supercell, and band edges in the primitive cell, in our DFT code (144 atoms): 12 s on 32 vCPUs (AMD EPYC).", "HSE06 in our DFT code: both charges' relaxations, the points of both curves, and the searches for lower electronic states (288 atoms): 713 s on one H100.", "two points in the RPA on HSE06's orbitals in our DFT code, in the small cell, 2 runs (72 atoms): 119 to 177 s each on one H200."]}